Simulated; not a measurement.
{"series": "Nb adatoms at steps of Co", "what_changes": "the step", "about": "These values are gathered from the members' own records, and the series may have further members that aren't given here. A pair of members is compared in the methods that have both. The methods disagree on it if two put it in opposite orders, each by more than any stated margin, and it's otherwise too close to tell if one is within that margin. Signs are counted likewise. A percentage is null where the mean size is within the margin. Agreement between methods doesn't show that they're right.", "quantities": [{"quantity": "barrier for hopping along the step's foot, in eV", "methods_and_checks": ["Plane-wave PAW in the DFT code. Sites and paths were searched on a learned potential that was corrected to each member's first method, and were converged in every semilocal one, while any hybrid's values are single points. The steps lie only four to six rows apart, and wider terraces weren't tried. That, the slab's thinness and its k-mesh can each move a small value by a large part of itself. A barrier for hopping is the highest saddle on the lowest route that was found from the adatom's lowest site to a copy of it, less that site's energy. Against 5 measured barriers along steps, r²SCAN+rVV10's median error is 35% (0.27 eV), and against 10 measured Ehrlich–Schwoebel barriers it is 0.15 eV (120% of their mean size), with 0.68 eV the worst. PBEsol's are 39% and 136%, and RPBE's 30% and 98%. Always guessing the median measured value would err by 18% and 0.05 eV (44%), so both miss our marks. It was noticed afterwards that one measured descent probably counts from a trap at the step's brink. Counted so, r²SCAN+rVV10's median error falls to 0.10 eV (85%), which still misses. Real steps have kinks, at which descent can be easier."], "members": [{"member": "a B step (with a triangular microfacet) of Co(0001)", "RPBE": 0.244, "r²SCAN+rVV10": 0.182}, {"member": "a B step (with a triangular microfacet) of fcc Co(111)", "RPBE": 0.045, "r²SCAN+rVV10": 0.077}, {"member": "a close-packed step of fcc Co(100)", "note": "Its own record lists a doubt, and the adatom is only metastable on the surface.", "RPBE": 0.24, "r²SCAN+rVV10": 0.222}, {"member": "an A step (with a square microfacet) of Co(0001)", "RPBE": 0.362, "r²SCAN+rVV10": 0.212}, {"member": "an A step (with a square microfacet) of fcc Co(111)", "RPBE": 0.116, "r²SCAN+rVV10": 0.1}], "agreement": {"margin": 0.02, "r²SCAN+rVV10 against RPBE": {"on_each_member's_sign": {"agree": 5, "disagree": 0}, "on_each_pair's_order": {"agree": 8, "disagree": 0, "too_close_to_tell": 2}, "mean_difference": -0.0428, "mean_absolute_difference_as_percent_of_the_mean_size": 27.6, "mean_absolute_difference_in_changes_between_members_as_percent_of_their_mean_size": 53.8}}}, {"quantity": "Ehrlich–Schwoebel barrier, by a hop, in eV", "methods_and_checks": ["Plane-wave PAW in the DFT code. Sites and paths were searched on a learned potential that was corrected to each member's first method, and were converged in every semilocal one, while any hybrid's values are single points. The steps lie only four to six rows apart, and wider terraces weren't tried. That, the slab's thinness and its k-mesh can each move a small value by a large part of itself. An Ehrlich–Schwoebel barrier is the descent's saddle less that of the terrace's hop. Against 5 measured barriers along steps, r²SCAN+rVV10's median error is 35% (0.27 eV), and against 10 measured Ehrlich–Schwoebel barriers it is 0.15 eV (120% of their mean size), with 0.68 eV the worst. PBEsol's are 39% and 136%, and RPBE's 30% and 98%. Always guessing the median measured value would err by 18% and 0.05 eV (44%), so both miss our marks. It was noticed afterwards that one measured descent probably counts from a trap at the step's brink. Counted so, r²SCAN+rVV10's median error falls to 0.10 eV (85%), which still misses. Real steps have kinks, at which descent can be easier."], "members": [{"member": "a B step (with a triangular microfacet) of Co(0001)", "RPBE": 0.888, "r²SCAN+rVV10": 1.016}, {"member": "a B step (with a triangular microfacet) of fcc Co(111)", "RPBE": 0.895}, {"member": "a close-packed step of fcc Co(100)", "note": "Its own record lists a doubt, and the adatom is only metastable on the surface.", "RPBE": 0.715, "r²SCAN+rVV10": 0.45}, {"member": "an A step (with a square microfacet) of Co(0001)", "RPBE": 0.956, "r²SCAN+rVV10": 1.174}, {"member": "an A step (with a square microfacet) of fcc Co(111)", "RPBE": 1.018}]}, {"quantity": "Ehrlich–Schwoebel barrier, by exchange, in eV", "methods_and_checks": ["Plane-wave PAW in the DFT code. Sites and paths were searched on a learned potential that was corrected to each member's first method, and were converged in every semilocal one, while any hybrid's values are single points. The steps lie only four to six rows apart, and wider terraces weren't tried. That, the slab's thinness and its k-mesh can each move a small value by a large part of itself. An Ehrlich–Schwoebel barrier is the descent's saddle less that of the terrace's hop. Against 5 measured barriers along steps, r²SCAN+rVV10's median error is 35% (0.27 eV), and against 10 measured Ehrlich–Schwoebel barriers it is 0.15 eV (120% of their mean size), with 0.68 eV the worst. PBEsol's are 39% and 136%, and RPBE's 30% and 98%. Always guessing the median measured value would err by 18% and 0.05 eV (44%), so both miss our marks. It was noticed afterwards that one measured descent probably counts from a trap at the step's brink. Counted so, r²SCAN+rVV10's median error falls to 0.10 eV (85%), which still misses. Real steps have kinks, at which descent can be easier."], "members": [{"member": "a B step (with a triangular microfacet) of Co(0001)", "RPBE": 0.196, "r²SCAN+rVV10": 0.195}, {"member": "a B step (with a triangular microfacet) of fcc Co(111)", "RPBE": 0.175}, {"member": "a close-packed step of fcc Co(100)", "note": "Its own record lists a doubt, and the adatom is only metastable on the surface.", "RPBE": 0.088, "r²SCAN+rVV10": 0.044}, {"member": "an A step (with a square microfacet) of Co(0001)", "RPBE": 0.279}, {"member": "an A step (with a square microfacet) of fcc Co(111)", "RPBE": 0.349}]}, {"quantity": "energy at the step's foot, from the terrace, in eV", "methods_and_checks": ["Plane-wave PAW in the DFT code. Sites and paths were searched on a learned potential that was corrected to each member's first method, and were converged in every semilocal one, while any hybrid's values are single points. The steps lie only four to six rows apart, and wider terraces weren't tried. That, the slab's thinness and its k-mesh can each move a small value by a large part of itself. It is negative where the step's foot binds the adatom more strongly than the terrace does. It wasn't checked against measurements."], "members": [{"member": "a B step (with a triangular microfacet) of Co(0001)", "RPBE": -0.574, "r²SCAN+rVV10": -0.663}, {"member": "a B step (with a triangular microfacet) of fcc Co(111)", "RPBE": -0.364, "r²SCAN+rVV10": -0.532}, {"member": "a close-packed step of fcc Co(100)", "note": "Its own record lists a doubt, and the adatom is only metastable on the surface.", "RPBE": -0.44, "r²SCAN+rVV10": -0.828}, {"member": "an A step (with a square microfacet) of Co(0001)", "RPBE": -0.73, "r²SCAN+rVV10": -0.644}, {"member": "an A step (with a square microfacet) of fcc Co(111)", "RPBE": -0.557}]}, {"quantity": "adsorption energy at the step's foot, in eV", "methods_and_checks": ["Plane-wave PAW in the DFT code. Sites and paths were searched on a learned potential that was corrected to each member's first method, and were converged in every semilocal one, while any hybrid's values are single points. The steps lie only four to six rows apart, and wider terraces weren't tried. That, the slab's thinness and its k-mesh can each move a small value by a large part of itself. An adsorption energy is from the clean slab and the free atom, and is negative where the atom binds. Against 26 measured adsorption energies of metal atoms, nearly all on metals, r²SCAN+rVV10's median error is 26% (0.53 eV; always guessing the measured median gives 15%), and it binds too strongly in 21. That misses our mark of 10%."], "members": [{"member": "a B step (with a triangular microfacet) of Co(0001)", "RPBE": -5.854, "r²SCAN+rVV10": -6.093}, {"member": "a B step (with a triangular microfacet) of fcc Co(111)", "RPBE": -5.741, "r²SCAN+rVV10": -6.132}, {"member": "a close-packed step of fcc Co(100)", "note": "Its own record lists a doubt, and the adatom is only metastable on the surface.", "RPBE": -5.845, "r²SCAN+rVV10": -5.825}, {"member": "an A step (with a square microfacet) of Co(0001)", "RPBE": -5.967, "r²SCAN+rVV10": -6.082}, {"member": "an A step (with a square microfacet) of fcc Co(111)", "RPBE": -5.969, "r²SCAN+rVV10": -5.977}], "agreement": {"margin": 0.02, "r²SCAN+rVV10 against RPBE": {"on_each_member's_sign": {"agree": 5, "disagree": 0}, "on_each_pair's_order": {"agree": 2, "disagree": 5, "too_close_to_tell": 3}, "mean_difference": -0.147, "mean_absolute_difference_as_percent_of_the_mean_size": 2.6, "mean_absolute_difference_in_changes_between_members_as_percent_of_their_mean_size": 182.2}}}]}